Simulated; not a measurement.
{"formula": "SrSnBr4", "space_group": "C2/m", "property": "electric field gradients and quadrupole couplings", "method": {"name": "r²SCAN+rVV10", "program": "dft", "known_error": "In our tests on 74 crystals, 83 quadrupole couplings of various elements lay typically 10% from the measured ones, and within 25% four times in five, though small ones can be far off."}, "notes": ["The gradients are for atoms at rest. Vzz is the tensor's principal value of largest size. A coupling is the size of eQVzz/h, for the isotope's tabulated quadrupole moment Q (Stone, IAEA, INDC(NDS)-0833, 2021). A site's number counts its element's sites in the structure's order.", "Spin–orbit coupling is left out, which can move the gradients at and beside Sn. In our tests it moved some heavy elements' by next to nothing, and Bi's in Bi₂Se₃ by over half.", "The remaining notes are on the crystal's structure and ground state.", "The gap of a halide in r²SCAN+rVV10 is typically 25 to 35% too narrow, by our tests."], "values": {"sites": {"Sr": {"Vzz_1e21_V_per_m2": 2.59, "asymmetry": 0.12, "isotope": "87Sr", "quadrupole_coupling_size_MHz": 19.1, "highest_NQR_line_MHz": 3.18}, "Sn": {"Vzz_1e21_V_per_m2": 2.64, "asymmetry": 0.3}, "Br1": {"Vzz_1e21_V_per_m2": -8.89, "asymmetry": 0.44, "Vzz_axis": "at 84° to its shortest bond (to Sn)", "isotope": "79Br", "quadrupole_coupling_size_MHz": 66.4, "highest_NQR_line_MHz": 34.2}, "Br2": {"Vzz_1e21_V_per_m2": 9.12, "asymmetry": 0.18, "Vzz_axis": "towards a neighbouring Sn", "isotope": "79Br", "quadrupole_coupling_size_MHz": 68.0, "highest_NQR_line_MHz": 34.2}}}, "structure": {"cell": {"a": 14.564, "b": 4.429, "c": 7.697, "beta": 121.79}, "sites": [["Sr", "2a", 0, 0, 0], ["Sn", "2d", 0, 0.5, 0.5], ["Br", "4i", 0.1298, 0, 0.7919], ["Br", "4i", 0.3713, 0, 0.6989]], "relaxed_in": "r²SCAN+rVV10", "starting_structure": "a calculated one, made by putting other elements into a structure from the Materials Project or the Crystallography Open Database and relaxing it with the learned potential PET-OMat"}, "ground_state": {"method": "r²SCAN+rVV10", "program": "dft", "energy_above_hull_meV_per_atom": 56, "magnetic_order": "none"}, "notes_on_the_results": {"notes": ["By Löwdin's projections, Br1's p orbital along the axis of Vzz holds 1.86 electrons, and the two across it 1.76 each on average; Br2's p orbital along the axis of Vzz holds 1.73 electrons, and the two across it 1.84 each on average. These counts move charge from anions to cations, so they compare only between sites with like neighbours, and to about 0.03 electron. In our tests an imbalance of under 0.2 electron followed the gradient poorly."]}, "run_times": {"this_property": ["r²SCAN+rVV10 single point with electric field gradients (6 atoms, 189 k-points): 27 s on 4 vCPUs (Intel Xeon).", "r²SCAN+rVV10 single point (6 atoms, 189 k-points): 29 s on 4 vCPUs (Intel Xeon).", "Together these used 3.7 vCPU-minutes."]}}